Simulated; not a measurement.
{"property": "binding energies and charge levels of a defect pair", "host": "quartz-type GeO₂", "formula": "GeO2", "space_group": "P3_121", "defect": "Al on a site of Ge next to Hf on a site of Ge", "symbol": "Al_Ge–Hf_Ge", "method": "The defects' values and the gaps are calculated by DFT, and not measured. The main ones are the hybrid HSE06's, with PBE0's and r²SCAN's beside them where those were obtained. The program is the DFT code, a plane-wave PAW code, at 420 eV, with one mean-value k-point in each supercell. In every functional the cell is held at r²SCAN's lattice, and the host's sites and the distances between them are r²SCAN's. At each charge r²SCAN relaxed many starts in the small cell (sites, bonds made or broken, spins and random moves), and the best of those in the main cell. HSE06 then relaxed the best few at the charges that might be stable, with further starts where a carrier might settle on one atom. PBE0, whose gap is wider, relaxed HSE06's lowest states again. Charged cells have Kumagai and Oba's correction (Phys. Rev. B 89, 195205), by our own code, with the static permittivity. Band edges are the perfect crystal's in the same functional, a hybrid's from a coarse mesh plus r²SCAN's change to a fine one, and they aren't shifted to the measured gap. As a check of the size, r²SCAN's lowest structures were relaxed again in the large cell. There is no spin–orbit coupling, dispersion term or vibrational energy. Each run's spin is collinear and fixed. Open shells with no net spin were tried only on dangling bonds in a covalent crystal, or where some moments had turned over by themselves. Holes on separate anions were mostly tried only with parallel spins, so their net spin is undecided.", "known_error": "Against 60 measured levels of pairs, most of them in Si and none a deep one in an oxide, this method's HSE06 missed by 0.09 eV on average and by at most 0.42, so close levels or spins may be in the wrong order, and 14 of the 60 came out metastable or at or beyond a band's edge. Against 18 measured binding energies HSE06 missed by 0.21 eV on average and by at most 0.74, nearly always binding too strongly. Other functionals' values weren't checked against measurements. Levels in wide-gap oxides and nitrides are probably less sure, since they move with the share of exact exchange. The large cell moved about 95% of r²SCAN's levels and bindings by 0.09 eV or less, though it tends to move a layered host's further. Searching 61 defects again, with three times the random moves, found a lower state in HSE06 for 5 of them, by 0.2 to 0.5 eV, and at 7 of 183 stable charges.", "definitions": "The two parts are nearest neighbours of their kinds of site, and an interstitial lies beside its partner or on an atom beside it. A binding energy is the separate parts' energy less the pair's, so it's positive where they attract. At a fixed charge the parts share it in the cheapest way that their counted states allow, which may leave a hole (h⁺) or an electron (e⁻) to the crystal. At a given Fermi level each has its own stable charge, and electrons come and go at that level. A neutral defect is the lowest of its neutral state and its charged ones with their carriers given to the crystal, at the band's edge or self-trapped. Each charge has the lowest sites, shape and spin that were found for it, so a level may join states on unlike sites. Levels are thermodynamic. Stable charges, structures and unlabelled values are HSE06's. A level at or just beyond an edge is of a localised state, and may lie inside the real gap, above all where HSE06's is too narrow. Another functional's values are for the same charges, from its own valence band, and may lie outside its own gap. They're left out where no such state was obtained in it, or its lowest isn't counted. A state isn't counted if a carrier has over 30% of its weight spread on the far half of the atoms, so shallow, hydrogen-like levels are missing, and such a donor or acceptor shows as charged across the gap. Nor is one in which the host breaks down at an extreme charge, by joining its anions with more holes than the parts bring or by further atoms leaving their sites, though most that have a milder charge's shape do count, as do most pairs with v_O at +2. Such states weren't searched in full. A state's energy is its cell's less the perfect cell's, with its electrons exchanged at the valence band's top and no reservoir for its atoms. Its nearest atoms are in Å from its middle. An atom's moment is the spin in its share of the cell, which can be a neighbour's dangling bond's. A small v is a vacancy.", "notes_with_values_in_HSE06_unless_they_name_another_method": ["Some of these results are doubtful; see the notes after them."], "band_gap_eV": {"HSE06": 5.47, "PBE0": 6.21, "r2SCAN": 4.22}, "binding_energies": {"at_fixed_charge": [{"reaction": "Al_Ge(+1) + Hf_Ge(0) → Al_Ge–Hf_Ge(+1)", "doubt": "Undecided, since in HSE06 it would move by +0.9 eV with the rearranged states that aren't counted.", "binding_eV": {"HSE06": 0.08, "PBE0": 0.08, "r2SCAN": 0.04, "r2SCAN_in_the_large_cell": 0.03}}, {"reaction": "Al_Ge(0) + Hf_Ge(0) → Al_Ge–Hf_Ge(0)", "binding_eV": {"HSE06": 0.13, "PBE0": 0.13, "r2SCAN": 0.04, "r2SCAN_in_the_large_cell": 0.04}}, {"reaction": "Al_Ge(-1) + Hf_Ge(0) → Al_Ge–Hf_Ge(-1)", "binding_eV": {"HSE06": -0.12, "PBE0": -0.12, "r2SCAN": -0.11, "r2SCAN_in_the_large_cell": -0.1}}], "by_fermi_level_in_HSE06": [{"fermi_level": "the host's own trapped hole's", "reaction": "Al_Ge(+1) + Hf_Ge(+1) + e⁻ → Al_Ge–Hf_Ge(+1)", "doubt": "Undecided, since in HSE06 it would move by +2.1 eV with the rearranged states that aren't counted.", "binding_eV": {"HSE06": -0.09}}, {"fermi_level": "mid-gap", "reaction": "Al_Ge(-1) + Hf_Ge(0) → Al_Ge–Hf_Ge(-1)", "binding_eV": {"HSE06": -0.12}}, {"fermi_level": "the conduction band's bottom", "reaction": "Al_Ge(-1) + Hf_Ge(0) → Al_Ge–Hf_Ge(-1)", "binding_eV": {"HSE06": -0.12}}], "between_neutral_defects_in_HSE06": {"binding_eV": {"HSE06": 0.13}, "with_their_carriers_in_the_crystal": []}}, "stable_charges_in_HSE06": [1, 0, -1], "charge_transition_levels": [{"transition": "(+1/0)", "above_valence_band_eV": {"HSE06": 0.46, "PBE0": 0.86, "r2SCAN": -0.09, "r2SCAN_in_the_large_cell": -0.08}, "below_conduction_band_in_HSE06_eV": 5.0}, {"transition": "(0/-1)", "above_valence_band_eV": {"HSE06": 1.7, "PBE0": 2.09, "r2SCAN": 0.99, "r2SCAN_in_the_large_cell": 0.98}, "below_conduction_band_in_HSE06_eV": 3.77}], "parts_alone": {"Al_Ge": {"stable_charges_in_HSE06": [1, 0, -1], "charge_transition_levels": [{"transition": "(+1/0)", "above_valence_band_eV": {"HSE06": 0.51, "PBE0": 0.91, "r2SCAN": -0.09, "r2SCAN_in_the_large_cell": -0.08}, "below_conduction_band_in_HSE06_eV": 4.95}, {"transition": "(0/-1)", "above_valence_band_eV": {"HSE06": 1.45, "PBE0": 1.84, "r2SCAN": 0.84, "r2SCAN_in_the_large_cell": 0.84}, "below_conduction_band_in_HSE06_eV": 4.02}]}, "Hf_Ge": {"stable_charges_in_HSE06": [1, 0], "charge_transition_levels": [{"transition": "(+1/0)", "above_valence_band_eV": {"HSE06": 0.19, "PBE0": 0.59}, "below_conduction_band_in_HSE06_eV": 5.27}]}}, "states": [{"method": "HSE06", "charge": 1, "stable_for_fermi_levels_eV": [0.0, 0.46], "net_spin_μB": 2, "structure": "One Al lies on a 4-fold site of Ge, with 4 O at 1.70 to 1.84 Å. One Hf lies 0.79 Å from a 4-fold site of Ge, with 5 O at 1.91 to 2.41 Å. Those two atoms are 3.77 Å apart. Its largest moments, in μB, are 0.90 on O, 0.80 on O and 0.11 on O.", "energy_eV": {"HSE06": -7673.382}, "of_which_Kumagai_Oba_correction_eV": 0.357, "nearest_atoms": ["Al -1.47 -0.42 -1.11", "Hf 1.47 0.42 1.11", "O -2.00 -1.79 -1.94", "O -2.40 0.34 0.10", "O 0.23 -0.46 -0.42", "O -1.57 0.83 -2.45", "O 0.34 1.94 1.36", "O 2.88 0.55 -0.18", "O 0.84 -1.09 2.14", "O 3.16 0.68 2.80"], "next_state_found": {"method": "HSE06", "higher_by_eV": {"HSE06": 0.07}, "net_spin_μB": 2, "structure": "One Al lies 0.47 Å from a 4-fold site of Ge, with 4 O at 1.68 to 1.83 Å. One Hf lies on a 4-fold site of Ge, with 4 O at 1.91 to 2.05 Å. Those two atoms are 3.47 Å apart. Its largest moments, in μB, are 0.82 on O, 0.68 on O and 0.34 on O."}}, {"method": "HSE06", "charge": 0, "stable_for_fermi_levels_eV": [0.46, 1.7], "net_spin_μB": 1, "structure": "One Al lies 0.44 Å from a 4-fold site of Ge, with 4 O at 1.71 to 1.81 Å. One Hf lies on a 4-fold site of Ge, with 4 O at 1.91 to 2.03 Å. Those two atoms are 3.46 Å apart. Its largest moments, in μB, are 0.71 on O and 0.25 on O.", "energy_eV": {"HSE06": -7672.918}, "of_which_Kumagai_Oba_correction_eV": 0, "nearest_atoms": ["Al 1.36 0.36 1.01", "Hf -1.36 -0.36 -1.01", "O 2.89 0.55 0.29", "O 0.46 1.77 1.37", "O 0.93 -0.87 2.19", "O 0.50 -0.64 -0.23", "O -2.43 0.38 0.39", "O -2.15 -1.96 -1.70", "O -1.51 0.87 -2.48"], "next_state_found": {"method": "HSE06", "higher_by_eV": {"HSE06": 0.11}, "net_spin_μB": 1, "structure": "One Hf lies on a 4-fold site of Ge, with 4 O at 1.91 to 2.06 Å. One Al lies on a 4-fold site of Ge, with 4 O at 1.70 to 1.83 Å. Those two atoms are 3.46 Å apart. Its largest moments, in μB, are 0.86 on O."}}, {"method": "HSE06", "charge": -1, "stable_for_fermi_levels_eV": [1.7, 5.47], "net_spin_μB": 0, "structure": "One Al lies on a 4-fold site of Ge, with 4 O at 1.74 to 1.75 Å. One Hf lies on a 4-fold site of Ge, with 4 O at 1.88 to 1.96 Å. Those two atoms are 3.26 Å apart.", "energy_eV": {"HSE06": -7671.222}, "of_which_Kumagai_Oba_correction_eV": 0.183, "nearest_atoms": ["Al 1.28 0.28 0.97", "Hf -1.28 -0.28 -0.97", "O 0.50 -0.47 -0.39", "O 2.93 0.53 0.44", "O 1.06 -0.74 2.37", "O 0.51 1.79 1.39", "O -2.30 0.46 0.52", "O -1.49 0.96 -2.46", "O -2.01 -1.97 -1.64"]}], "search": {"charges_tried": [-3, -2, -1, 0, 1, 2], "r2SCAN_relaxations_in_the_small_cell": 204, "r2SCAN_relaxations_in_the_main_cell": 27, "HSE06_relaxations": 24}, "host_crystal": {"lattice": "relaxed in r²SCAN", "primitive_cell_Å": ["4.9865 0.0000 0.0000", "-2.4932 4.3184 0.0000", "0.0000 0.0000 5.6772"], "atoms_Å": ["Ge 2.2495 0.0000 1.8924", "Ge -1.1247 1.9481 3.7848", "Ge 1.3685 2.3703 0.0000", "O -1.2737 3.0090 2.4028", "O 0.5242 1.7109 4.2952", "O 0.7495 3.9169 0.5104", "O 3.2427 0.4015 3.2744", "O 1.2196 1.3094 1.3820", "O 3.0174 2.6075 5.1668"], "static_permittivity_in_r2SCAN_xx_yy_zz": [5.9, 5.9, 6.0], "supercells": {"small": {"atoms": 72, "nearest_image_Å": 10.3}, "main": {"atoms": 126, "nearest_image_Å": 12.4, "matrix": [[0, 1, -2], [2, -1, 0], [-3, -2, 0]], "k_point": [0.23, 0.353, -0.208]}, "large": {"atoms": 270, "nearest_image_Å": 16}}}, "notes_on_the_results": {"notes_with_values_in_HSE06_unless_they_name_another_method": ["Al_Ge–Hf_Ge(+1) has a state in which atoms of the host have joined or left their sites to take the further holes, which isn't counted. It would lie under the less positive charges for a Fermi level below 1.38 eV. The state that is given lies 0.92 eV above it.", "Al_Ge–Hf_Ge(+2) has a state in which atoms of the host have joined or left their sites to take the further holes, which isn't counted. It would lie under the less positive charges for a Fermi level below 1.29 eV.", "In HSE06 the host traps a hole by itself, 0.03 eV from the band's edge, so a further one that a defect holds no more than 0.05 eV deeper isn't counted."]}, "run_times": ["search of many r²SCAN relaxations, four at a time, in the small cell, 8 runs (72 atoms): 376 to 1,729 s each on 16 vCPUs (AMD EPYC, Intel Xeon).", "r²SCAN relaxation, in the main cell, 28 runs: 32 to 414 s each on 8 vCPUs (AMD EPYC, Intel Xeon).", "HSE06 band edges, in the primitive cell (9 atoms): 16 s on 32 vCPUs (AMD EPYC).", "r²SCAN band edges, in the primitive cell, 2 runs (9 atoms): 5 to 15 s each on 32 vCPUs (AMD EPYC).", "HSE06 relaxation, in the main cell, 25 runs: 5 to 29 s each on one H100.", "HSE06 relaxation, in the main cell, which ended unfinished: 36 s on one H100.", "r²SCAN relaxation, in the large cell, 4 runs: 4 to 13 s each on one H100.", "PBE0 relaxation, in the main cell, 5 runs: 6 to 12 s each on one H100.", "PBE0 band edges, in the primitive cell (9 atoms): 15 s on 32 vCPUs (AMD EPYC)."]}